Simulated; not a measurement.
{"material": "amorphous SiO₂/largely crystalline HfO₂ with an oxide layer of 50% In and 50% Ti", "family": "dipole layers between amorphous silica and largely crystalline hafnia", "design": {"dopant": "In", "codopant": "Ti", "share": 50}, "added_cations_1e14_per_cm2": {"In": 3.63, "Ti": 3.63}, "method": "Learned potentials made this structure. NEP89 quenched the two films, and PET-MAD relaxed them, and then, with every mass set to 25 u, melted the middle of the stack at 5000 K, held it at 3200 K for 4.5 ps, cooled it to 1400 K in 9 ps and then to 100 K, and relaxed it. r²SCAN at 500 eV (PAW, Γ point, dipole correction) then relaxed it for up to 12 steps, towards 0.12 eV/Å. Atoms tagged 0 stayed where the potentials put them, and those tagged 2 moved as one body. The undoped stacks' and crystalline oxides' values were calculated beforehand in the DFT code, with the same PAW files. A threshold shift is the vacuum step of a blank, which is the same stack with a layer of HfO₂, less this stack's.", "check_against_measurements": "This method missed its check: for six elements, differences between mean shifts were 0.32 V off, where 0.25 was allowed and predicting no change gives 0.44. That supports a large change's direction, and not its size. The other quantities are unchecked. No measured shift was compared for In. Measured with Ti alone, in other stacks: about +0.25 V for 1 nm of its oxide (Maeng et al., Applied Physics Letters 96, 082905, 2010).", "limits": "There is no silicon channel, gate metal or fixed charge, and the layer was put at the interface by hand. The potentials have no explicit long-range electrostatics. PET-MAD's energies favour large dipoles more than r²SCAN's do, so it probably exaggerates differences between layers. The slab's free faces can set its gap. The melt's height is fixed by an assumed volume for each oxide, which the added thickness mostly repeats.", "note": "This is one small glass. Its step scatters from glass to glass by 0.6 to 1.2 V, depending on the layer, so only the mean of many is a prediction. A state's shares are as the DFT code divides it among the atoms, and another division would give other shares.", "zero_of_the_shifts": "The blank only adds HfO₂ to HfO₂, which should shift nothing, yet its vacuum step lies 0.26 ± 0.05 V from that of the stack with no layer, for an unknown cause. So the zero of these shifts is unsure by about that much, and those from the blank were mostly more negative than the measured ones. This layer's mean shift is negative from the blank and positive from the stack with no layer, so the calculation doesn't show which way it moves a threshold.", "threshold_shift_of_all_cells_V": {"mean": -0.048, "standard_error": 0.059, "cells": 126, "mean_from_the_stack_with_no_layer": 0.223}, "r2SCAN": {"vacuum_step_hafnia_less_silica_eV": -1.073, "slab_gap_eV": 2.656, "highest_filled_state_shares": {"Si": 0.0, "O": 0.95, "Hf": 0.05, "In": 0.0, "Ti": 0.0}, "lowest_empty_state_shares": {"Si": 0.0, "O": 0.2, "Hf": 0.02, "In": 0.0, "Ti": 0.77}, "threshold_shift_V": -0.471, "largest_force_left_eV_per_angstrom": 0.446, "dopants": {"In": {"effective_coordination_number": 5.43, "oxygen_bond_angstrom": 2.164, "share_of_its_oxygens_on_Si": 0.26, "share_of_its_oxygens_on_Hf": 0.74}, "Ti": {"effective_coordination_number": 4.43, "oxygen_bond_angstrom": 1.886, "share_of_its_oxygens_on_Si": 0.24, "share_of_its_oxygens_on_Hf": 0.65}}, "Si_O_Si_bridges": 42, "oxygens_on_one_Si": 12, "O_O_bonds": 0}, "structure_from_the_learned_potentials": {"cell_angstrom": [10.5, 10.5, 29.0], "elements": "Si O Si Si Si O O O O Si O O Si O O O O O Si O O Si O O Si Si O Si O Si O O O O Si O O Si O Si O O O Si Si O Si Si Si O Si O O O Si O O O O O O O O Si O O O O O Si O O Hf O Hf O O O O O O Hf O O O Hf Hf O Hf O O Hf Hf Hf O O Hf O Hf O O Hf Hf Hf O Hf O O O Hf O O Hf Hf Hf O O O O O O Hf O O Hf O O O O O O O O O O Hf O O Hf Hf O O O O O O O In In O Ti Ti In O Ti O O O O O O In O O Ti O", "tags": "0000100111000100000111001101100111011011100001101100001110011011110010002212121222122121222221112111211221222211221221211221112222211111121111111111111111111111111111", "positions_angstrom": [[8.664, 9.329, 6.419], [10.185, 8.838, 6.358], [7.684, 6.596, 6.272], [7.259, 2.282, 8.698], [7.902, 8.699, 11.866], [2.057, 10.131, 6.34], [5.978, 1.662, 7.904], [0.776, 8.056, 13.803], [4.449, 6.774, 12.442], [2.849, 2.359, 9.286], [9.453, 3.037, 5.425], [3.985, 9.291, 7.815], [4.941, 5.082, 6.445], [0.324, 6.013, 12.313], [10.035, 4.465, 7.674], [1.264, 8.725, 8.403], [8.048, 9.364, 7.939], [1.68, 3.224, 8.471], [7.469, 8.053, 8.738], [4.53, 9.751, 10.283], [3.693, 7.304, 9.824], [3.31, 0.044, 11.101], [6.226, 5.941, 5.929], [8.746, 0.332, 5.808], [5.313, 4.347, 9.335], [3.921, 6.251, 11.036], [8.416, 2.32, 7.582], [9.049, 0.739, 10.581], [4.177, 3.244, 9.387], [5.539, 1.998, 6.358], [4.389, 0.881, 6.088], [8.893, 7.748, 12.696], [0.168, 8.157, 10.927], [7.729, 1.21, 9.788], [3.386, 0.126, 7.129], [1.201, 3.673, 12.803], [0.47, 4.667, 10.163], [2.026, 5.938, 6.292], [6.397, 2.307, 16.131], [8.419, 4.48, 14.67], [6.806, 3.711, 9.301], [6.88, 1.986, 5.435], [7.811, 8.13, 5.67], [4.512, 8.522, 9.116], [0.859, 4.606, 8.588], [9.488, 1.961, 11.517], [1.153, 4.82, 11.665], [1.22, 8.806, 6.782], [0.009, 7.564, 12.466], [5.235, 5.247, 10.696], [9.922, 4.499, 6.045], [8.8, 5.603, 5.65], [1.813, 5.718, 7.893], [5.887, 7.891, 8.597], [6.226, 8.322, 14.312], [9.163, 3.697, 17.689], [7.478, 4.399, 13.346], [4.932, 5.23, 8.048], [3.539, 5.602, 5.826], [2.014, 9.745, 10.647], [10.148, 10.454, 9.689], [0.9, 5.006, 5.529], [7.489, 4.807, 15.963], [0.746, 9.238, 9.869], [7.75, 8.162, 10.333], [6.577, 8.794, 12.783], [4.967, 3.49, 6.134], [1.839, 7.519, 6.039], [3.395, 10.376, 12.723], [8.409, 1.913, 6.011], [7.998, 6.759, 7.886], [3.024, 1.074, 8.373], [6.275, 5.337, 22.049], [7.386, 3.587, 21.759], [2.44, 8.867, 18.199], [10.108, 0.085, 21.561], [3.071, 0.073, 19.143], [7.717, 1.838, 23.573], [1.07, 7.338, 17.668], [4.908, 1.835, 23.525], [10.107, 3.58, 21.557], [3.61, 0.084, 23.148], [6.588, 3.835, 18.213], [2.138, 0.084, 21.756], [7.388, 0.089, 21.759], [0.367, 0.089, 15.849], [1.023, 1.834, 22.038], [1.604, 5.332, 16.04], [1.025, 8.834, 22.041], [2.466, 8.835, 23.571], [2.466, 1.837, 23.564], [8.863, 3.584, 23.146], [1.025, 5.333, 22.039], [10.127, 3.643, 19.393], [8.997, 0.54, 16.852], [8.496, 10.223, 11.774], [6.276, 8.839, 22.047], [4.078, 4.821, 17.895], [5.057, 3.558, 19.43], [7.085, 0.891, 14.019], [4.859, 0.087, 21.565], [5.169, 7.181, 19.238], [5.709, 5.415, 13.283], [8.862, 0.087, 23.148], [7.719, 5.336, 23.575], [10.051, 0.098, 19.49], [10.16, 1.835, 23.517], [4.909, 5.336, 23.524], [2.137, 7.084, 21.757], [6.272, 1.838, 22.048], [4.041, 2.198, 18.249], [4.446, 8.864, 17.965], [3.611, 7.084, 23.149], [3.608, 3.584, 23.148], [5.112, 0.025, 19.167], [10.106, 7.083, 21.557], [4.909, 8.834, 23.521], [0.831, 8.788, 19.889], [2.466, 5.334, 23.57], [6.013, 1.792, 19.92], [8.94, 1.767, 19.482], [8.865, 7.085, 23.149], [7.719, 8.841, 23.575], [0.917, 1.779, 19.877], [2.17, 5.496, 17.987], [3.145, 7.044, 19.026], [4.858, 7.085, 21.564], [10.161, 5.333, 23.514], [4.858, 3.585, 21.566], [2.138, 3.586, 21.753], [10.161, 8.83, 23.517], [1.334, 1.945, 16.129], [8.887, 9.004, 18.798], [4.637, 4.5, 14.551], [0.852, 5.513, 19.746], [10.069, 7.117, 19.253], [4.636, 8.557, 14.573], [7.387, 7.088, 21.764], [8.834, 1.525, 13.356], [2.122, 1.736, 18.122], [8.812, 5.423, 19.567], [0.872, 10.5, 17.927], [6.024, 8.88, 19.96], [9.744, 5.401, 14.72], [10.293, 0.502, 14.04], [4.375, 0.633, 15.256], [6.512, 6.76, 14.432], [0.847, 3.747, 14.859], [0.202, 7.008, 15.621], [2.913, 1.619, 10.762], [8.238, 9.361, 17.031], [3.419, 9.828, 14.475], [5.437, 4.172, 16.364], [2.665, 5.276, 11.221], [6.159, 0.644, 15.559], [9.223, 6.642, 17.392], [2.162, 9.519, 15.924], [6.966, 9.177, 15.513], [9.691, 8.848, 16.044], [1.438, 3.624, 18.31], [9.221, 3.007, 14.676], [7.717, 2.084, 17.819], [6.579, 0.152, 17.614], [5.72, 5.379, 20.048], [7.944, 5.422, 17.84], [6.554, 6.636, 17.894]]}, "structure_after_r2SCAN": {"cell_angstrom": [10.5, 10.5, 29.0], "elements": "Si O Si Si Si O O O O Si O O Si O O O O O Si O O Si O O Si Si O Si O Si O O O O Si O O Si O Si O O O Si Si O Si Si Si O Si O O O Si O O O O O O O O Si O O O O O Si O O Hf O Hf O O O O O O Hf O O O Hf Hf O Hf O O Hf Hf Hf O O Hf O Hf O O Hf Hf Hf O Hf O O O Hf O O Hf Hf Hf O O O O O O Hf O O Hf O O O O O O O O O O Hf O O Hf Hf O O O O O O O In In O Ti Ti In O Ti O O O O O O In O O Ti O", "tags": "0000100111000100000111001101100111011011100001101100001110011011110010002212121222122121222221112111211221222211221221211221112222211111121111111111111111111111111111", "positions_angstrom": [[8.664, 9.329, 6.419], [10.185, 8.838, 6.358], [7.684, 6.596, 6.272], [7.259, 2.282, 8.698], [8.074, 8.916, 11.755], [2.057, 10.131, 6.34], [5.978, 1.662, 7.904], [0.929, 8.591, 13.473], [4.509, 6.938, 12.316], [2.855, 2.378, 9.267], [9.453, 3.037, 5.425], [3.985, 9.291, 7.815], [4.941, 5.082, 6.445], [0.717, 6.407, 12.184], [10.035, 4.465, 7.674], [1.264, 8.725, 8.403], [8.048, 9.364, 7.939], [1.68, 3.224, 8.471], [7.469, 8.053, 8.738], [4.535, 9.766, 10.239], [3.658, 7.296, 9.767], [3.33, 0.093, 11.022], [6.226, 5.941, 5.929], [8.746, 0.332, 5.808], [5.327, 4.354, 9.326], [3.926, 6.28, 10.998], [8.416, 2.32, 7.582], [9.174, 0.876, 10.416], [4.193, 3.25, 9.391], [5.539, 1.998, 6.358], [4.389, 0.881, 6.088], [8.996, 7.907, 12.624], [0.032, 8.33, 10.719], [7.721, 1.205, 9.78], [3.386, 0.126, 7.129], [0.858, 3.937, 12.744], [0.452, 4.829, 10.129], [2.026, 5.938, 6.292], [6.896, 2.89, 15.755], [8.727, 5.098, 14.507], [6.814, 3.715, 9.3], [6.88, 1.986, 5.435], [7.811, 8.13, 5.67], [4.512, 8.522, 9.116], [0.859, 4.606, 8.588], [9.68, 2.245, 11.071], [1.172, 5.024, 11.577], [1.22, 8.806, 6.782], [0.11, 7.876, 12.296], [5.286, 5.302, 10.664], [9.922, 4.499, 6.045], [8.8, 5.603, 5.65], [1.813, 5.718, 7.893], [5.887, 7.891, 8.597], [6.502, 8.694, 14.166], [9.833, 4.628, 17.203], [7.92, 4.803, 13.116], [4.932, 5.23, 8.048], [3.539, 5.602, 5.826], [2.018, 9.759, 10.676], [10.294, 10.678, 9.453], [0.9, 5.006, 5.529], [7.75, 5.517, 15.723], [0.762, 9.398, 9.774], [7.745, 8.205, 10.32], [6.753, 9.22, 12.639], [4.967, 3.49, 6.134], [1.839, 7.519, 6.039], [3.59, 10.557, 12.611], [8.409, 1.913, 6.011], [7.998, 6.759, 7.886], [3.024, 1.074, 8.373], [6.774, 6.174, 21.604], [7.886, 4.424, 21.314], [2.884, 9.703, 17.867], [10.607, 0.922, 21.116], [3.691, 1.003, 18.656], [8.216, 2.675, 23.128], [1.505, 8.139, 17.303], [5.407, 2.672, 23.08], [10.606, 4.417, 21.112], [4.11, 0.922, 22.703], [7.178, 4.556, 17.865], [2.637, 0.921, 21.311], [7.887, 0.926, 21.315], [0.774, 0.793, 15.545], [1.522, 2.671, 21.593], [2.013, 6.113, 15.707], [1.524, 9.672, 21.596], [2.965, 9.673, 23.126], [2.965, 2.674, 23.119], [9.362, 4.422, 22.701], [1.524, 6.17, 21.594], [10.668, 4.485, 18.966], [9.577, 1.17, 16.743], [8.853, 10.316, 11.592], [6.775, 9.676, 21.602], [4.649, 5.811, 17.537], [5.603, 4.393, 19.015], [7.865, 1.488, 13.726], [5.358, 0.924, 21.12], [5.594, 7.986, 18.833], [6.032, 5.738, 12.962], [9.361, 0.924, 22.703], [8.218, 6.173, 23.13], [10.487, 0.97, 19.009], [10.659, 2.673, 23.073], [5.408, 6.173, 23.079], [2.636, 7.922, 21.312], [6.771, 2.675, 21.604], [4.579, 3.227, 17.573], [4.899, 9.641, 17.593], [4.11, 7.921, 22.704], [4.108, 4.422, 22.703], [5.711, 0.782, 18.713], [10.604, 7.921, 21.112], [5.408, 9.671, 23.076], [1.349, 9.631, 19.473], [2.965, 6.172, 23.125], [6.424, 2.586, 19.475], [9.429, 2.679, 19.017], [9.364, 7.922, 22.704], [8.218, 9.678, 23.13], [1.406, 2.606, 19.437], [2.686, 6.348, 17.624], [3.568, 7.891, 18.707], [5.357, 7.922, 21.12], [10.66, 6.17, 23.069], [5.357, 4.422, 21.121], [2.637, 4.424, 21.308], [10.66, 9.667, 23.072], [1.777, 2.686, 15.846], [9.367, 9.738, 18.56], [5.031, 4.71, 14.175], [1.345, 6.338, 19.346], [10.536, 7.954, 18.884], [4.934, 8.876, 14.562], [7.886, 7.925, 21.32], [9.466, 2.464, 13.053], [2.67, 2.571, 17.721], [9.294, 6.242, 19.142], [1.436, 11.309, 17.584], [6.546, 9.662, 19.527], [10.04, 6.036, 14.524], [10.82, 1.318, 13.74], [5.031, 1.111, 14.808], [6.727, 7.121, 14.125], [1.056, 4.439, 14.878], [0.533, 7.709, 15.335], [2.868, 1.657, 10.731], [8.659, 9.848, 16.781], [3.897, 10.292, 14.35], [5.71, 4.601, 16.069], [2.757, 5.187, 11.202], [6.803, 1.192, 15.15], [9.54, 7.608, 17.016], [2.565, 10.18, 15.665], [7.37, 9.608, 15.229], [10.091, 9.623, 15.645], [2.05, 4.468, 17.969], [9.485, 3.623, 14.78], [8.437, 2.953, 17.172], [7.182, 0.755, 17.168], [6.328, 6.206, 19.584], [8.283, 6.282, 17.515], [7.074, 7.643, 17.5]]}, "run_times": ["melt and quench of 2 cells with the learned potential PET-MAD, 64 runs (166 atoms): 2,006 to 6,057 s each on 4 vCPUs (AMD EPYC, Intel Xeon).", "r²SCAN relaxation, 127 runs (166 atoms): 87 to 971 s each on 16 vCPUs (AMD EPYC, Intel Xeon).", "HSE06 single point, 4 runs (166 atoms): 554 to 1,938 s each on 16 vCPUs (AMD EPYC, Intel Xeon)."]}